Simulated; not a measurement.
{"formula": "Sc2Ir3Ga", "space_group": "P6_3/mmc", "property": "electric field gradients and quadrupole couplings", "method": {"name": "r²SCAN", "program": "dft", "known_error": "These runs use's own PAW data, which differ from the ground state's."}, "notes": ["The gradients are for atoms at rest. Vzz is the tensor's principal value of largest size. A coupling is the size of eQVzz/h, for the isotope's tabulated quadrupole moment Q (Stone, IAEA, INDC(NDS)-0833, 2021).", "Spin–orbit coupling is left out, which can move the gradients at and beside Ir. In our tests it moved some heavy elements' by next to nothing, and Bi's in Bi₂Se₃ by over half."], "caution": "Some of these results are doubtful; see the notes after them.", "structure": {"cell": {"a": 5.406, "c": 7.76}, "sites": [["Sc", "4f", "1/3", "2/3", 0.0604], ["Ir", "6h", 0.8286, 0.6572, 0.25], ["Ga", "2a", 0, 0, 0]], "relaxed_in": "r²SCAN", "starting_structure": "a calculated one from the Open Quantum Materials Database"}, "values": {"sites": {"Sc": {"Vzz_1e21_V_per_m2": 0.13, "asymmetry": 0.0, "isotope": "45Sc", "quadrupole_coupling_size_MHz": 0.669, "highest_NQR_line_MHz": 0.143}, "Ir": {"Vzz_1e21_V_per_m2": -28.8, "asymmetry": 0.77, "Vzz_axis": "at right angles to c", "isotope": "191Ir", "quadrupole_coupling_size_MHz": 568, "highest_NQR_line_MHz": 310}, "Ga": {"Vzz_1e21_V_per_m2": -8.01, "asymmetry": 0.0, "isotope": "69Ga", "quadrupole_coupling_size_MHz": 33.1, "highest_NQR_line_MHz": 16.6}}}, "ground_state": {"method": "r²SCAN", "program": "dft", "energy_above_hull_meV_per_atom": 48, "magnetic_order": "none"}, "notes_on_the_results": {"notes": ["By Löwdin's projections in the DFT code, Ir's d orbitals hold 8.08 electrons, and dxy + dx²−y² − (dxz + dyz)/2 − dz² is +0.19, with z along the axis of Vzz. These counts move charge from anions to cations, so they compare only between sites with like neighbours, and to about 0.03 electron. A positive imbalance makes Vzz more positive, but uneven p orbitals, which aren't counted, often outweigh it.", "The gradient at Ir is less sure than the known error says.", "At Sc and Ga, a coarser mesh of k-points may change the gradient by up to a quarter, or by 0.04 × 10²¹ V/m² where it is small.", "The remaining notes are on the crystal's structure and ground state.", "Another structure of this formula, one built by analogy with a form of Sc₂Rh₃Ga, in space group P-3m1, lies 36 meV per atom below the crystal."]}, "run_times": {"this_property": ["r²SCAN single point with electric field gradients (12 atoms, 1,152 k-points): 92 s on 4 vCPUs (Intel Xeon).", "r²SCAN single point with electric field gradients on a coarser k-mesh as a check (12 atoms, 567 k-points): 55 s on 4 vCPUs (Intel Xeon).", "r²SCAN single point (12 atoms, 567 k-points): 40 s on 4 vCPUs (Intel Xeon).", "Together these used 12 vCPU-minutes."]}}